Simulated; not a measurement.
{"formula": "Ba3CuPu2O9", "space_group": "C2/m", "property": "relaxed structure and formation energy", "method": {"name": "r²SCAN", "program": "dft", "known_error": "On compounds of Pa to Cm in our tests, with or without rVV10, it missed over 50 measured formation enthalpies by 0.07 to 0.08 eV per atom and 147 volumes by 2.2% on average."}, "notes": ["A learned potential took the relaxation's first steps, and DFT finished it. No distortion of lower symmetry was looked for, except any that an order of spins or orbitals brings, so the crystal may be unstable against one.", "The values with spin–orbit coupling rest on a further run, with no atom moved and the spins started along c. All the others leave it out. With Pa to Cm we haven't tested the coupling's effect on the formation energy against measurement, and it can differ much between functionals and between programs.", "The hull is built from a list of measured and predicted phases of these elements, in the same method. Most of those were relaxed by a learned potential and then loosely by DFT, which in a few left the potential's cell as it was.", "In our tests the cohesive energies of 22 transition metals missed by 0.4 eV per atom on average, and a compound carries its elements' errors in proportion.", "In our tests the cohesive energies of Th to Cm missed by up to 1 eV per atom.", "The density takes Pu's mass number as 244.", "A label such as Ba1 counts that element's sites, in the structure's order.", "The formation energy is relative to bcc Ba, fcc Cu, distorted δ-Pu (not its usual form, antiferromagnetic in r²SCAN, unlike the real metal) and O₂ molecules.", "Our list of phases has no other structure of this formula, so none was compared.", "r²SCAN binds monovalent Cu in oxides too weakly against divalent Cu and the metal, by about 0.1 eV for each Cu atom in our test against measurement. So it makes Cu₂O unstable against CuO and Cu, though the real one is stable.", "A partly filled 5f shell has several states in r²SCAN, and a calculation can end in one that is up to 0.1 eV per atom above the lowest, with another gap and another ranking of the magnetic orders. An order of the 5f electrons can distort a crystal far more here than it really does: in our tests it strained a cubic one by 3.5%.", "The moments on plutonium are the spins alone, without the orbital moment, which opposes the spin and is usually as large or larger. The real moments on plutonium, and their order, may be quite different, or they may vanish.", "Plutonium has no stable isotope, so this crystal is radioactive.", "Its gap is called direct or indirect in the zone of the magnetic cell, which is twice as large as the crystal's primitive cell and folds its bands. r²SCAN puts the filled 5f levels of plutonium too high and the empty ones too low, so the real gap may be much wider than r²SCAN's, as it was by 1.5 to 2 eV in our tests of three dioxides.", "r²SCAN can choose the wrong magnetic order, or give one to a crystal that really has none."], "values": {"formation_energy_eV_per_atom": -2.819, "energy_above_hull_meV_per_atom": 23, "cohesive_energy_eV_per_atom": 5.62, "band_gap_eV": 0.87, "gap_is_direct": true, "least_direct_gap_eV": 0.87, "density_g_per_cm3": 8.01, "volume_Å3_per_atom": 15.3, "magnetic_order": "antiferromagnetic", "kind_of_order_is_decided_in_this_method": true, "net_moment_μB_per_formula_unit": 0.0, "formation_energy_with_spin_orbit_eV_per_atom": -2.868, "band_gap_with_spin_orbit_eV": 0.88, "dimensions_of_bonding": 3, "is_polar": false, "nearest_neighbours_Å": {"Cu–O": 1.99, "Pu–O": 2.03, "Ba–O": 2.77}, "neighbours": {"Ba1 and Ba2": "12 O at 2.77 to 3.09 Å [BaO₁₂ cuboctahedron]", "Cu": "6 O (4 at 1.99 and 2 at 2.40 Å) [CuO₆ octahedron, uneven bonds]", "Pu": "6 O at 2.03 to 2.19 Å [PuO₆ octahedron, angles 86 to 94°]", "O1 and O2": "2 Pu at 2.16 to 2.19 Å (180° apart) and 4 Ba at 2.94 to 3.09 Å", "O3": "1 Pu at 2.03 Å, 1 Cu at 2.40 Å and 4 Ba (1 at 2.77, 2 at 2.94 and 1 at 3.07 Å)", "O4": "1 Cu at 1.99 Å, 1 Pu at 2.10 Å and 4 Ba (2 at 2.99, 1 at 3.04 and 1 at 3.07 Å)"}, "shortest_distances_of_other_pairs_Å": {"Ba–Pu": 3.54, "Ba–Cu": 3.62}, "lowest_mixture_of_other_formulas": [{"formula": "Ba2PuO5", "space_group": "C2/c", "share_of_atoms": 0.8, "formation_energy_eV_per_atom": -3.04, "structure_is_from": "Alexandria"}, {"formula": "PuO2", "space_group": "Fm-3m", "share_of_atoms": 0.1, "formation_energy_eV_per_atom": -3.581, "structure_is_from": "the Materials Project"}, {"formula": "CuO", "space_group": "C2/c", "share_of_atoms": 0.067, "formation_energy_eV_per_atom": -0.771, "structure_is_from": "the Materials Project"}, {"formula": "Cu", "share_of_atoms": 0.033}], "energy_above_that_mixture_meV_per_atom": 23}, "structure": {"cell": {"a": 10.596, "b": 5.874, "c": 7.387, "beta": 93.08}, "sites": [["Ba", "2a", 0, 0, 0], ["Ba", "4i", 0.3302, 0, 0.656], ["Cu", "2c", 0, 0, 0.5], ["Pu", "4i", 0.3412, 0, 0.1778], ["O", "2b", 0, 0.5, 0], ["O", "4e", 0.25, 0.25, 0], ["O", "4i", 0.1874, 0, 0.3313], ["O", "8j", 0.0727, 0.2393, 0.6644]], "relaxed_in": "r²SCAN", "before_relaxation": {"source": "a calculated one from the Alexandria database", "space_group": "P-3m1", "cell": {"a": 6.03, "c": 7.475}, "sites": [["Ba", "1a", 0, 0, 0], ["Ba", "2d", "1/3", "2/3", 0.3527], ["Cu", "1b", 0, 0, 0.5], ["Pu", "2d", "1/3", "2/3", 0.828], ["O", "3e", 0.5, 0, 0], ["O", "6i", 0.1705, 0.8295, 0.6702]]}}, "notes_on_the_results": {"notes": ["The crystal's relaxation began in space group P-3m1 with 15 atoms in the primitive cell, and didn't keep that symmetry.", "Through its 12 O, Ba1 shares faces with 6 Ba, 2 Cu and 6 Pu, and corners with 12 Ba. Through its 12 O, Ba2 shares faces with 6 Ba, 3 Cu and 5 Pu, and corners with 12 Ba. Through its 6 O, Cu shares faces with 8 Ba, and corners with 6 Pu. Through its 6 O, Pu shares faces with 8 Ba, and corners with 3 Cu and 3 Pu (Pu–O–Pu 180°)."]}, "run_times": {"relaxation_and_ground_state": ["The learned potential PET-OMat, first guess at the structure, which DFT may not use (15 atoms): 8 s on 4 vCPUs (AMD EPYC).", "r²SCAN single point, 11 runs (15 atoms): from 7 s (100 k-points, light settings) to 71 s (72 k-points, spin-polarised, light settings) on 4 vCPUs (AMD EPYC), summing to 5.2 min.", "r²SCAN single point, 27 runs (spin-polarised): from 9 s (30 atoms, 50 k-points, light settings) to 1.7 min (30 atoms, 72 k-points, light settings) on 16 vCPUs (AMD EPYC), summing to 22 min.", "r²SCAN relaxation, 4 runs (spin-polarised): from 82 s (15 atoms, 240 k-points, 8 steps) to 4.0 min (30 atoms, 48 k-points, 10 steps) on 16 vCPUs (AMD EPYC), summing to 9.7 min.", "r²SCAN single point with band energies, 3 runs (30 atoms, spin-polarised): from 42 s (32 k-points, bands at 14 k-points) to 1.8 min (90 k-points, bands at 101 k-points) on 16 vCPUs (AMD EPYC), summing to 3.5 min.", "r²SCAN+SOC single point with band energies (30 atoms, 32 k-points, bands at 14 k-points): 5.4 min on 16 vCPUs (AMD EPYC).", "Together these used 11 vCPU-hours."]}}